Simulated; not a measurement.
{"formula": "TiFeP", "space_group": "Pnma", "property": "surface energy and work function", "of": {"face": "(2 1 0)", "termination": "P, with Ti at 0.21 Å beneath it as cut"}, "method": {"name": "r²SCAN on a slab", "program": "dft", "known_error": "In our r²SCAN tests on four faces of Fe and Ni, work functions were 0.25 to 1.0 eV too low, and Fe's mean surface energy matched measurement; other magnets' are untested."}, "notes": ["The slab was started in the crystal's magnetic order, and no other was tried at the face.", "The surface stress is rough: in our test on one face of a metal, it went from 0.8 to 1.9 N/m with the mesh and the thickness.", "The moments are sizes, for each element's outermost atoms, however deep those lie. Each is within a sphere whose radius is about 0.4 of its atom's shortest bond, so a change in that bond at the face changes the value by that alone.", "The slab is bare and stoichiometric. A learned potential (PET-OMat) chose its cut and starting positions, from which r²SCAN relaxed it. A reconstruction may have been missed, and no other thickness was tried.", "The remaining notes are on the crystal's structure and ground state.", "r²SCAN puts the magnetic metals Cr, Fe and Co too low in energy beside many of their compounds, so one that has been made can seem unstable, most of all where that element is among its competing phases.", "r²SCAN can give a metal moments that are too large, or that the real one lacks, and can choose the wrong order."], "structure": {"cell": {"a": 6.115, "b": 3.433, "c": 7.19}, "sites": [["Ti", "4c", 0.0344, 0.25, 0.1691], ["Fe", "4c", 0.1356, 0.25, 0.5634], ["P", "4c", 0.2604, 0.25, 0.8688]], "relaxed_in": "r²SCAN", "starting_structure": "a calculated one from the Materials Project", "slab": {"atoms": 60, "thickness_A": 11.4, "surface_cell": {"a": 7.19, "b": 9.19, "gamma": 90.0}}}, "values": {"surface_energy_J_per_m2": 1.71, "work_function_eV": 4.22, "tensile_surface_stress_averaged_over_directions_N_per_m": 1.7, "outer_atoms_move_out_from_slab_middle_A": {"P": 0.05}, "moment_within_spheres_of_topmost_atoms_μB": {"Fe": 2.35}, "their_moment_within_spheres_in_the_crystal_μB": {"Fe": 2.05}}, "ground_state": {"method": "r²SCAN", "program": "dft", "energy_above_hull_meV_per_atom": 16, "magnetic_order": "antiferromagnetic"}, "notes_on_the_results": {"notes": ["The cut breaks 18.2 Ti–Fe (2.76 to 2.96 Å), 12.1 Fe–P (2.30 to 2.35 Å), 12.1 Ti–P (2.50 to 2.57 Å), 9.1 Ti–Ti (3.01 to 3.27 Å) and 3.0 Fe–Fe (2.55 Å) bonds per nm², for the two new faces together.", "The remaining notes are on the crystal's structure and ground state.", "The crystal lies 16 meV per atom above another structure of this formula, one from the Materials Project in space group P-62m."]}, "run_times": {"this_property": ["The learned potential PET-OMat, first guess at the structure, which DFT may not use (12 atoms): 7 s on 4 vCPUs (AMD EPYC).", "The learned potential PET-OMat, screening and relaxations of candidate slabs, 3 runs (at most 96 atoms): from 46 s (1 face) to 3.7 min (13 faces) on 16 vCPUs (AMD EPYC), summing to 5.3 min.", "r²SCAN relaxation in a fixed cell, 5 runs (spin-polarised, cell with vacuum): from 60 s (24 atoms, 66 k-points, 6 steps) to 5.2 min (48 atoms, 33 k-points, 6 steps) on 16 vCPUs (AMD EPYC), summing to 15 min.", "r²SCAN single point, 9 runs (spin-polarised): from 39 s (12 atoms, 1,440 k-points) to 6.8 min (48 atoms, 64 k-points, cell with vacuum) on 16 vCPUs (AMD EPYC), summing to 21 min.", "Together these used 11 vCPU-hours.", "These runs were for 5 cuts of its faces together."]}}